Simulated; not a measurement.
{"formula": "DyOF", "space_group": "R-3m", "property": "large polarons", "method": {"name": "r²SCAN, by Fröhlich's model and Feynman's solution of it, from the band masses, the Born charges and the vibrations at Γ", "program": "our DFT code", "known_error": "In our tests on six simple semiconductors and halides, the electrons' coupling lay within 20% of the value that follows from measurements in five (listed by Devreese, arXiv:cond-mat/0004497) and was half of it in CuCl (whose measured phonon we took from memory), and holes, edges of d or f bands and compounds of Pb, Bi or Po weren't tested; none of those tests used our PAW files with 4f in the core."}, "notes": ["With 4f held in the core, the band edges are those of the other electrons, and the real crystal may have a 4f level between them.", "Masses are in electron masses, at the polar phonons' energy from each band edge, and α is the Fröhlich coupling. The model leaves out short-range forces, which can trap a carrier whatever its α.", "Here k is in the reciprocal vectors of the cell that is given.", "The remaining notes are on the crystal's structure and ground state.", "Dy is calculated as trivalent, with its 4f electrons held in the core, so their moment and levels are left out. Its PAW file is pslibrary's, regenerated with an added f projector that was set by agreement with VASP.", "The gap in r²SCAN is usually too narrow, but the 4f levels that are left out, above all Pr's and Tb's, can really lie inside a wide gap, and make the real one narrower still."], "caution": "Some of these results are doubtful; see the notes after them.", "values": {"electron_frohlich_coupling": 4.56, "electron_polaron_binding_meV": 300, "electron_polaron_mass_m_e": null, "hole_frohlich_coupling": 6.63, "hole_polaron_binding_meV": null, "hole_polaron_mass_m_e": null, "mean_longitudinal_polar_phonon_meV": 62}, "structure": {"cell": {"a": 3.789, "c": 18.845}, "sites": [["Dy", "6c", 0, 0, 0.2417], ["O", "6c", 0, 0, 0.1213], ["F", "6c", 0, 0, 0.3696]], "relaxed_in": "r²SCAN", "starting_structure": "a calculated one from the Materials Project"}, "ground_state": {"method": "r²SCAN", "program": "our DFT code", "energy_above_hull_meV_per_atom": 0, "magnetic_order_without_4f_moments": "none"}, "notes_on_the_results": {"notes": ["ε∞ is 3.26 and ε₀ is 12.3, and 1/ε∞ − 1/ε₀, as a mean over directions, is 0.225. The longitudinal polar modes that screen most lie between 40 and 72 meV.", "Electrons, at a point near k = (0.34, 0.34, 0): the conductivity mass is 1.3, and α uses ⟨√m⟩² = 1.8. Summed over the polar modes, α is 4.56, and with a mean phonon of 61 meV the length √(ħ/2mω) is 5.9 Å. The polaron is bound by 300 meV, and its mass is 12. With the band's anisotropy, the coupling is taken to add to the polaron's mass as α = 6.38 would in a round band. By direction and band, the masses run from about 0.83 to 29 or more, so one mass stands for them only roughly. The polaron's mass counts as no value, since at so strong a coupling it rises steeply with any error in α, and the carrier may trap itself.", "Holes, at a point near k = (0.34, 0.32, 0.42): the conductivity mass is 2.7, and α uses ⟨√m⟩² = 3.8. Summed over the polar modes, α is 6.63, and with a mean phonon of 61 meV the length √(ħ/2mω) is 4.0 Å. The polaron is bound by 465 meV, and its mass is 180. With the band's anisotropy, the coupling is taken to add to the polaron's mass as α = 9.08 would in a round band. By direction and band, the masses run from about 1.8 to 65 or more, so one mass stands for them only roughly. The polaron's binding and mass count as no value, since so strongly coupled a carrier may well trap itself and hop, which a large polaron's model doesn't describe."]}, "run_times": {"this_property": ["Our DFT code, r²SCAN DFPT Γ-point phonons, permittivity and Born charges with their ground state (6 atoms, 108 k-points): 36 s on 4 vCPUs (AMD EPYC 9R45).", "Our DFT code, r²SCAN single point with band energies, 4 runs (6 atoms, 108 k-points): from 5 s (bands at 1 k-point) to 12 s (bands at 393 k-points) on 4 vCPUs (AMD EPYC), summing to 31 s.", "Together these used 4.5 vCPU-minutes."]}}